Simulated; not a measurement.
{"step": "CH2C* → CHC* + H*", "face": "IrAl(110)", "about": "Part of a network of reactions for the thermal atomic layer deposition of IrAl on itself. The slab was cut from the crystal at rev-vdW-DF2's lattice (a = 3.006 Å), and is 6.5 Å thick, with its lowest 50% of atoms held and Al and Ir outermost. In rev-vdW-DF2 it had the lowest surface energy, by only 1 to 3%, of 8 endings of 5 low-index faces that aren't polar, each in its smallest cell, at chemical potentials midway between those of the film's equilibria with its two neighbouring solids. In rev-vdW-DF2's tests of this slab with Cl, CO and an adatom, a finer k-mesh than the energies' moved an energy of adsorption by up to 0.04 eV (2.2%), a wider cell (where the site was the same) by 0.02 eV (1.0%), and more held layers by 0.08 eV (4.1%), where the percentages are of those energies' mean size.", "method": "Plane-wave PAW DFT in our DFT code. rev-vdW-DF2 made the structures and vibrations, from starts that learned potentials proposed, and r²SCAN+rVV10, optB88-vdW and RPBE are single points on those structures. optB88-vdW is close kin to rev-vdW-DF2, so their agreement shows little, and RPBE has no dispersion, so it binds large fragments too weakly. A star marks what is adsorbed. Each fragment is alone in its cell on a clean face, where a film that grows is crowded and rough. Energies are electronic, with no zero-point energy unless they say so. The slab is Al32Ir32, with its lowest 32 atoms held, in a cell of 1.02 nm² by 22.5 Å, with a dipole correction. Its k-mesh is 2×2 shifted for structures and 3×3 for energies, which are extrapolated from a Gaussian smearing of 0.2 eV. Each energy had a search for lower electronic states. rev-vdW-DF2's also tested for a magnet, and the other methods have spin only where it found one. Wavenumbers are with the slab held still, so by the reduced mass the stretch of a bond to one of its atoms is too low, by up to about half where that atom is much the lighter. Reactants and products are each at their lowest found, and apart, from runs that aren't among those timed here. Atoms count as bonded within 1.22 times the sum of their covalent radii plus 0.1 Å, and hollows of different stacking aren't told apart.", "search": "The learned potential PET-MAD began 18 scans and 40 guesses with the bonds half made, and refined the lowest, which it also tried at 24 other places. Another learned potential climbed from 32 copies of the lowest tops. DFT tried 3 of the lowest paths, and a lower one may exist. Moves between sites and conformers are taken to be faster than the step. One calculator jumped between all these structures, which is the likely cause of any warning on its trajectory's energy.", "known_errors": ["Against 15 barriers of small molecules on Ru, Rh, Ir and NiAl, derived from measurements (three are those of functionals that match molecular beams, one of them RPBE), the mean absolute error was 0.41 eV (46% of the mean size) in rev-vdW-DF2, 0.50 (55%) in r²SCAN+rVV10, 0.35 (39%) in optB88-vdW and 0.16 (18%) in RPBE. On average rev-vdW-DF2 put the 7 from the gas 0.56 eV (77%) too low, the 5 splittings on the surface 0.29 eV (31%) too low and the 3 recombinations 0.28 eV (22%) too high. In rev-vdW-DF2, 29 differences between them of over 0.2 eV (0.87 on average) were 58% off, and 86% had the right sign. So rev-vdW-DF2 missed our pass mark (0.2 eV and 25%, with differences under 50% off and 85% right in sign). RPBE met it. Trends between faces are barely tested. No measured case had a halogen, a precursor or a large ligand, or was on Mo or a silicide.", "A random 162 steps were searched again on PET-MAD alone, about three times as hard and from another seed. In rev-vdW-DF2 its top was over 0.1 eV lower (about 14% of a typical barrier) in 24, and that much higher in 11. Only 10 of the lower ones were converged saddles that lead to the products, and those were at most 0.5 eV lower.", "As a test of the program alone, VASP made r²SCAN+rVV10 single points on the same structures for 1099 steps of smaller fragments without spin. Its barriers differed from our DFT code's by a mean 0.004 eV (0.6% of their mean size), and by at most 0.03."], "outcome": "The top is a saddle that was converged on DFT's forces, with a negative curvature along its mode. DFT relaxations from its two sides gave the structures before and after it. Those could stop at 0.05 eV/Å, so either may be a shelf and no true minimum.", "top_above_the_reactants_eV": {"rev-vdW-DF2": 1.06, "r²SCAN+rVV10": 0.98, "optB88-vdW": 1.15, "RPBE": 1.13, "range": "0.17 eV, 16% of their mean size (0.17 eV without RPBE)"}, "reaction_energy_eV": {"rev-vdW-DF2": -0.04, "r²SCAN+rVV10": -0.23, "optB88-vdW": 0.04, "RPBE": 0.1, "range": "0.33 eV, 322% of their mean size (0.27 eV without RPBE)", "signs": "differ"}, "rates": {"about": "By transition-state theory, at kT/h over the highest in free energy of the top and the two sides, with no tunnelling, diffusion or count of equivalent paths. Where two fragments meet, a constant is per site, and is to be multiplied by both coverages. The adsorbate's atoms vibrate harmonically on a rigid slab, with imaginary modes and those under 50 cm⁻¹ raised to that, which understates the entropy of what is loosely bound.", "°C": [200, 300, 400], "forward": {"rev-vdW-DF2_zero_point_change_to_the_top_eV": -0.16, "rev-vdW-DF2_prefactor_over_the_top_at_300_°C_per_s": "1.2e+13", "log10_rate_constant_per_s": {"rev-vdW-DF2": [3.4, 5.1, 6.4], "r²SCAN+rVV10": [4.3, 5.9, 7.0], "optB88-vdW": [2.4, 4.4, 5.7], "RPBE": [2.6, 4.5, 5.8], "range": [1.9, 1.5, 1.3], "range_without_RPBE": [1.9, 1.5, 1.3]}}, "backward": {"rev-vdW-DF2_zero_point_change_to_the_top_eV": -0.02, "rev-vdW-DF2_prefactor_over_the_top_at_300_°C_per_s": "6.4e+12", "log10_rate_constant_per_s": {"rev-vdW-DF2": [1.3, 3.3, 4.8], "r²SCAN+rVV10": [0.1, 2.4, 3.9], "optB88-vdW": [1.2, 3.2, 4.7], "RPBE": [2.0, 3.9, 5.3], "range": [1.9, 1.5, 1.4], "range_without_RPBE": [1.2, 0.9, 0.9]}}}, "in_rev-vdW-DF2": {"apart": {"CH2C*": "C to 1 Al and 2 Ir; C to 1 Al", "CHC*": "C to 2 Al and 1 Ir (×2)", "H*": "H to 1 Ir"}, "along_the_path": {"before": {"eV_against_the_top_on_the_structures_mesh": -1.12, "parting_C2–H3_Å": 1.1, "bonded": "C to 1 Al and 2 Ir; C to 1 Ir"}, "top": {"eV_against_the_top_on_the_structures_mesh": 0.0, "parting_C2–H3_Å": 1.39, "bonded": "C to 1 Al and 1 Ir; C to 1 Ir; H to 1 Ir"}, "after": {"eV_against_the_top_on_the_structures_mesh": -0.71, "parting_C2–H3_Å": 2.52, "bonded": "C to 1 Al and 2 Ir; C to 1 Al and 1 Ir; H to 1 Ir"}}, "at_the_top": {"bonds_to_the_slab_Å": {"C1–Ir(s)": [1.91], "C1–Al(s)": [2.21], "C2–Ir(s)": [2.24], "H3–Ir(s)": [1.72]}, "own_bonds_Å": {"C1–C2": 1.33, "C2–H3": 1.39, "C2–H4": 1.09}, "bader_charge_e": -0.66, "bader_charges_e": {"C1": -0.56, "C2": -0.27, "H3": 0.04, "H4": 0.12}, "work_function_eV": {"clean": 5.22, "with_it": 4.76}, "d_band_centre_of_the_bonded_atoms_when_clean_eV": -1.69, "largest_move_of_a_slab_atom_Å": 0.2, "wavenumbers_cm-1": "734i 146 245 281 414 522 680 689 1034 1489 1715 3128", "structure_Å": "C1 0.00 0.00 1.34; C2 -0.80 -0.93 1.85; H3 -0.37 -2.22 1.60; H4 -1.49 -0.95 2.70; Al(s) -1.62 0.63 -0.04; Ir(s) 1.15 0.44 -0.12; Ir(s) -0.59 -2.01 -0.09"}}, "run_times": ["a search for a fragment's poses with the learned potential PET-MAD (68 atoms): 65 s on 16 vCPUs (AMD EPYC).", "a search for a step's saddles with the learned potential PET-MAD (68 atoms): 400 s on 16 vCPUs (AMD EPYC).", "rev-vdW-DF2 search for a saddle and its ends in our DFT code, with the learned potential PET-MAD choosing the steps (68 atoms): 1,090 s on 16 vCPUs (Intel Xeon).", "rev-vdW-DF2 relaxation of a slab in our DFT code (64 atoms): 18 s on 16 vCPUs (AMD EPYC).", "rev-vdW-DF2 single point on a slab in our DFT code, with a search for lower electronic states, 3 runs (64 to 68 atoms): 18 to 187 s each on 16 vCPUs (AMD EPYC).", "r²SCAN+rVV10 single point on a slab in our DFT code, with a search for lower electronic states, 2 runs (64 to 68 atoms): 67 to 106 s each on 16 vCPUs (AMD EPYC).", "optB88-vdW single point on a slab in our DFT code, with a search for lower electronic states, 2 runs (64 to 68 atoms): 24 to 47 s each on 16 vCPUs (AMD EPYC, Intel Xeon).", "RPBE single point on a slab in our DFT code, with a search for lower electronic states, 2 runs (64 to 68 atoms): 18 to 52 s each on 16 vCPUs (AMD EPYC, Intel Xeon).", "searches for saddles and their ends with a learned potential, and not DFT (68 atoms): 25 s on one shared H100.", "rev-vdW-DF2 force constants of an adsorbate by finite differences in our DFT code (68 atoms): 537 s on 16 vCPUs (Intel Xeon)."]}